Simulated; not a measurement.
{"formula": "YSbSe3", "space_group": "P2_1/m", "property": "orbital make-up of the electronic states", "method": {"name": "r²SCAN+rVV10, with Löwdin's projections of the states", "program": "our DFT code", "known_error": "In our tests on 61 crystals, our DFT code and VASP agreed within 0.05 eV on a centre and 1 point on a share nine times in ten, but another choice of orbitals often changes a share by 10 to 60% of itself, and typically moves a centre by 0.1 eV, or by 0.3 for an early metal's d and 0.7 for a metal's p."}, "notes": ["Our DFT code projects the states on free atoms' orbitals, made orthogonal by Löwdin's method, and our own script averages over energy, so counts and shares are approximate.", "A shell's centre is the mean energy of the middle 80% of its filled states, over all its element's atoms, and its marks are the means around their 10% and 90% points. Its count includes its share of the bonds, so a formally empty shell has one too.", "Energies are from the valence-band top, and states are counted down to −17 eV. A shell may have gaps between its marks, so its centre is a mean and needn't be a level. Weight in a distant band can pull a mark far out, and the centre too.", "The shares of the highest filled and the lowest empty state are means over any states that are degenerate with them. Those within 0.3 eV can differ, since a flatter band nearby can outweigh that state.", "The rest of the states lies in shells that aren't named, such as most elements' outer s, or in no orbital, as between the atoms. Most metals' empty p shells aren't projected on, so their neighbours' counts and shares take in part of that weight.", "The d shell of Y is wide enough to take in part of the neighbours' states, so its weight in the filled states can be too high.", "These states are calculated without spin–orbit coupling, which would split Sb 5p and Se 4p.", "The remaining notes are on the crystal's structure and ground state.", "Without spin–orbit coupling, a narrow gap in r²SCAN+rVV10 of a compound of Sb, Te, Hg or Tl can be too wide as well as too narrow."], "values": {"filled_shells": {"Y 4d": {"electrons_per_atom": 1.8, "centre_eV": null, "lower_mark_eV": null, "upper_mark_eV": -1.2}, "Sb 5s": {"electrons_per_atom": 1.9, "centre_eV": -8.39, "lower_mark_eV": -13.2, "upper_mark_eV": -1.1}, "Sb 5p": {"electrons_per_atom": 2.4, "centre_eV": null, "lower_mark_eV": null, "upper_mark_eV": -1.9}, "Se 4p": {"electrons_per_atom": 4.6, "centre_eV": -2.53, "lower_mark_eV": -4.6, "upper_mark_eV": -1.1}}, "shares_within_0.3_eV_of_the_valence_band_top_percent": {"Se 4p": 70, "Sb 5s": 16, "Y 4d": 7, "Sb 5p": 4, "the rest": 2}, "shares_within_0.3_eV_of_the_conduction_band_bottom_percent": {"Sb 5p": 46, "Y 4d": 28, "Se 4p": 12, "Sb 5s": 1, "the rest": 13}, "shares_of_the_highest_filled_state_percent": {"Se 4p": 74, "Sb 5s": 17, "Sb 5p": 4, "Y 4d": 3, "the rest": 3}, "shares_of_the_lowest_empty_state_percent": {"Sb 5p": 52, "Y 4d": 25, "Se 4p": 8, "the rest": 15}}, "structure": {"cell": {"a": 7.237, "b": 4.044, "c": 9.69, "beta": 90.37}, "sites": [["Y", "2e", 0.0745, 0.25, 0.1839], ["Sb", "2e", 0.4128, 0.25, 0.7979], ["Se", "2e", 0.1, 0.25, 0.6569], ["Se", "2e", 0.4211, 0.25, 0.3424], ["Se", "2e", 0.7718, 0.25, 0.9921]], "relaxed_in": "r²SCAN+rVV10", "starting_structure": "a calculated one from the Alexandria database"}, "ground_state": {"method": "r²SCAN+rVV10", "program": "our DFT code", "energy_above_hull_meV_per_atom": 30, "magnetic_order": "none"}, "notes_on_the_results": {"notes": ["Part of Y 4d lies far down, among the s bands, which pull its lower mark down to −11.9 eV, and can pull its centre too, which comes out at −3.48 eV, so neither is given as a value.", "Part of Sb 5p lies far down, among the s bands, which pull its lower mark down to −10.9 eV, and can pull its centre too, which comes out at −4.31 eV, so neither is given as a value."]}, "run_times": {"this_property": ["Our DFT code, r²SCAN+rVV10 single point with density of states (10 atoms, 72 k-points, 672-point k-mesh for the density of states): 24 s on 16 vCPUs (AMD EPYC)."]}}